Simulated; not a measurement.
{"reaction": "NiCl2(cod) → NiCl2 + cod", "what": "Loss of cod from dichloro(1,5-cyclooctadiene)nickel as a neutral molecule, in the gas", "ligands": {"cod": "1,5-cyclooctadiene"}, "about": "Each species is calculated as one uncharged molecule in vacuum, in its lowest form found, whatever its form in a real solid, liquid or vapour. Molecules are chosen to fill series, and some have never been made.", "series": ["Loss of cod from MCl2(cod) as a neutral molecule, in the gas", "Loss of L from NiCl2L as a neutral molecule, in the gas"], "method": {"program": "The DFT code, in Gaussian basis sets, with all electrons and scalar relativity (X2C).", "structures": "Shapes, conformers and spins were searched with the learned potential OrbMol-v2. The lowest few of each spin were then relaxed in PBE0-D3(BJ), which also gave the harmonic vibrations. That used x2c-TZVPPall on C and H, and the energies' basis on other atoms.", "energies": "Single points on those structures, each with a search for lower electronic states, in x2c-TZVPPall (quadruple zeta from K on) with added diffuse functions, and with no counterpoise correction. Open shells are unrestricted, and so is a singlet where that lowers it. Each species has the spin that is lowest in ωB97M-V, which is the main method. ωB97M(2) is a double hybrid. Its second-order term can fail badly for a partly filled d shell, above all in the first row.", "CCSD(T)": "On restricted Hartree–Fock orbitals, in x2c-TZVPPall, plus MP2's change on going to x2c-QZVPPall with added diffuse functions. Hf to Hg instead have cc-pwCVTZ-PP and cc-pwCVQZ-PP, with core potentials. The valence is correlated, with any shells just under it, and the rest is frozen. It isn't extrapolated to a complete basis. Where CCSD(T)'s reference wasn't Hartree–Fock's lowest determinant, both runs of MP2 kept that reference, by maximum overlap. ", "thermal_terms": "An ideal gas at 1 bar, of rigid rotors with PBE0-D3(BJ)'s unscaled harmonic vibrations. The entropy of modes under about 100 cm⁻¹ is damped by Grimme's formula. Only one conformer counts, so entropies and free energies of floppy molecules are rough. All the methods share these terms, and the spin–orbit shift.", "charges_and_bond_orders": "Intrinsic charges and spin populations come from the DFT code's own form of intrinsic atomic orbitals, and bond orders are Wiberg–Mayer indices in similar orbitals.", "spin_orbit_coupling": "Only degenerate radicals' first-order lowering is counted, from their PBE0 orbitals, or for a free atom from the DFT code's built-in PBE atom."}, "check_against_measurements": "This reaction counts as unchecked, as the check had too few cases like it. On 25 measured binding enthalpies of neutral ligands (mostly CO on transition metals, and amines and ethers on group 13), ωB97M-V is off by a mean of 13 kJ/mol (12%), and misses the marks that were set beforehand.", "check_of_the_search": "Of 139 random reactions that were searched again, with 2.5 times the effort and other random starts, 0 of 263 species and 2 of 32 saddles came out over 4 kJ/mol lower. The largest fall in a barrier was 41 kJ/mol (13%). The reaction enthalpies moved by a mean of 0.1 kJ/mol (0.04%). That leaves out 1 whose repeat hadn't ended.", "doubts": ["Some of these results are doubtful; see the notes after them."], "products_less_reactants": {"enthalpy_at_298_K_kJ_per_mol": {"ωB97M-V": 121.3, "PBE0-D3(BJ)": 120.2, "r²SCAN-D4": 131.7, "ωB97M(2)": 133.0, "CCSD(T)": 134.1}, "agreement": "The 5 values agree on its sign. They span 14 kJ/mol, or 12% of ωB97M-V's.", "its_parts_kJ_per_mol": {"ωB97M-V electronic energy": 127.7, "spin–orbit shift": -0.2, "PBE0-D3(BJ) zero-point energy": -7.7, "heating to 298 K": 1.4}, "PBE0-D3(BJ)_entropy_at_298_K_J_per_mol_K": 170, "ωB97M-V_Gibbs_energy_at_1_bar_kJ_per_mol": {"298 K": 70, "500 K": 36, "700 K": 3}, "D3(BJ)_dispersion's_part_of_PBE0's_value_kJ_per_mol": 29.0}, "the_broken_bond_in_PBE0-D3(BJ)": {"ligand": "cod", "binds": "by 4 of its 4 possible donor atoms", "distances_Å": {"Ni–C": [2.311, 2.311, 2.365, 2.366]}, "sum_of_those_bonds'_orders": 0.65, "ligand's_intrinsic_charge_e": 0.12, "ligand's_Bader_charge_e": 0.25, "electronic_energy_to_part_the_unrelaxed_fragments_kJ_per_mol": 188, "their_relaxation_afterwards_kJ_per_mol": {"the rest": -48, "the ligand": -13}}, "ceilings_on_the_rate": {"method": "A rough ceiling, as no path was searched: the equilibrium constant, times the rate at which the two products would rejoin if every collision of hard spheres 5 Å across did so, and at most kT/h. A barrier to rejoining, a change of spin or the need to line up makes the real rate lower, perhaps by powers of ten. It's the forward rate alone, in the high-pressure limit, so a small molecule at a reactor's pressure can be far slower, and a surface far faster. The rates aren't checked against measurements, and an error of 10 kJ/mol changes one 8-fold at 300 °C. The methods share their entropies, whose error can be tenfold too, and isn't in the spread.", "200 °C": {"log10_of_the_rate_per_s": {"ωB97M-V": 5.2, "PBE0-D3(BJ)": 5.3, "r²SCAN-D4": 4.1, "ωB97M(2)": 3.9, "CCSD(T)": 3.8}, "spread_across_methods_in_powers_of_ten": 1.5, "in_ωB97M-V": {"set_by": "the products' parting", "ΔH_kJ_per_mol": 120, "log10_of_the_prefactor_of_exp(−ΔH/RT)_per_s": 18.4}}, "300 °C": {"log10_of_the_rate_per_s": {"ωB97M-V": 7.5, "PBE0-D3(BJ)": 7.6, "r²SCAN-D4": 6.5, "ωB97M(2)": 6.4, "CCSD(T)": 6.3}, "spread_across_methods_in_powers_of_ten": 1.3, "in_ωB97M-V": {"set_by": "the products' parting", "ΔH_kJ_per_mol": 118, "log10_of_the_prefactor_of_exp(−ΔH/RT)_per_s": 18.3}}, "400 °C": {"log10_of_the_rate_per_s": {"ωB97M-V": 9.1, "PBE0-D3(BJ)": 9.1, "r²SCAN-D4": 8.2, "ωB97M(2)": 8.1, "CCSD(T)": 8.1}, "spread_across_methods_in_powers_of_ten": 1.1, "in_ωB97M-V": {"set_by": "the products' parting", "ΔH_kJ_per_mol": 117, "log10_of_the_prefactor_of_exp(−ΔH/RT)_per_s": 18.2}}}, "species": [{"species": "NiCl2(cod)", "name": "dichloro(1,5-cyclooctadiene)nickel", "formula": "C8H12Cl2Ni", "spin": "triplet", "⟨S²⟩_in_ωB97M-V": 2.007, "spins_tried": ["singlet", "triplet"], "electronic_energies_of_other_low_spins_over_this_one_kJ_per_mol": {"singlet": {"ωB97M-V": 58.1, "PBE0-D3(BJ)": 51.2, "r²SCAN-D4": 11.1, "ωB97M(2)": -54.9}}, "starts_relaxed": {"by the learned potential": 82, "by DFT, until clearly higher": 4}, "in_PBE0-D3(BJ)": {"bonds_to_the_centre": [{"ligand": "Cl", "count": 2, "distances_Å": {"Ni–Cl": 2.181}, "bond_order": 0.47, "relaxed_force_constant_N_per_m": 166, "ligand's_intrinsic_charge_e": -0.67}, {"ligand": "cod", "count": 1, "binds": "by 4 of its 4 possible donor atoms", "distances_Å": {"Ni–C": [2.311, 2.311, 2.365, 2.366]}, "sum_of_those_bonds'_orders": 0.65, "ligand's_intrinsic_charge_e": 0.12}], "angles_degrees": {"Cl–Ni–Cl": [132], "Cl–Ni–cod": [114]}, "centre's_charge_e": {"intrinsic": 1.22, "Bader": 1.04}, "centre's_intrinsic_spin_population": 1.67, "dipole_moment_D": 7.26, "highest_filled_level_eV": -7.32, "orbital_gap_eV": 4.44, "zero_point_energy_kJ_per_mol": 488.7, "entropy_at_298_K_J_per_mol_K": 463, "strongest_harmonic_infrared_bands_[cm⁻¹,km/mol]": [[387, 85], [779, 23], [1460, 30], [3042, 36], [3085, 34]], "atoms_Å": "Ni 0.000 0.000 0.000; Cl 1.324 0.231 1.718; Cl -1.786 1.077 -0.634; C -0.200 -0.844 -2.914; C -0.684 -2.142 -2.248; C -0.914 -2.043 -0.766; C 0.002 -2.303 0.194; C 1.441 -2.676 0.003; C 2.150 -2.017 -1.190; C 1.832 -0.561 -1.387; C 0.834 -0.068 -2.155; H 0.190 -1.077 -3.911; H -1.055 -0.183 -3.058; H -1.628 -2.424 -2.719; H 0.011 -2.957 -2.447; H -1.931 -1.841 -0.447; H -0.348 -2.327 1.223; H 1.967 -2.404 0.918; H 1.517 -3.765 -0.092; H 1.933 -2.557 -2.111; H 3.226 -2.109 -1.029; H 2.527 0.149 -0.952; H 0.813 1.006 -2.316"}}, {"species": "NiCl2", "name": "nickel dichloride", "formula": "Cl2Ni", "spin": "triplet", "⟨S²⟩_in_ωB97M-V": 2.007, "spins_tried": ["singlet", "triplet"], "electronic_energies_of_other_low_spins_over_this_one_kJ_per_mol": {"broken-symmetry singlet (a mixture of spins, with ⟨S²⟩ = 1.00 in ωB97M-V)": {"ωB97M-V": 66.2, "PBE0-D3(BJ)": 56.2, "r²SCAN-D4": 55.9, "ωB97M(2)": 49.9}}, "starts_relaxed": {"by the learned potential": 14, "by DFT, until clearly higher": 7}, "in_PBE0-D3(BJ)": {"bonds_to_the_centre": [{"ligand": "Cl", "count": 2, "distances_Å": {"Ni–Cl": 2.054}, "bond_order": 0.73, "relaxed_force_constant_N_per_m": 266, "ligand's_intrinsic_charge_e": -0.55}], "angles_degrees": {"Cl–Ni–Cl": [180]}, "centre's_charge_e": {"intrinsic": 1.11, "Bader": 1.05}, "centre's_intrinsic_spin_population": 1.67, "dipole_moment_D": 0.0, "highest_filled_level_eV": -9.29, "orbital_gap_eV": 4.77, "zero_point_energy_kJ_per_mol": 6.3, "entropy_at_298_K_J_per_mol_K": 284, "strongest_harmonic_infrared_bands_[cm⁻¹,km/mol]": [[526, 133]], "atoms_Å": "Ni 0.000 0.000 0.000; Cl -1.714 0.454 1.037; Cl 1.713 -0.454 -1.037"}}, {"species": "cod", "name": "1,5-cyclooctadiene", "formula": "C8H12", "smiles": "C1=C\\CC/C=C\\CC/1", "spin": "singlet"}], "notes_on_the_results": {"doubts": ["The methods disagree on the spin of NiCl2(cod): the singlet is lower in ωB97M(2). Every value is for the triplet.", "The DFT code warned of NiCl2 in CCSD(T) (reference not lowest), so that method's value is less sure."]}, "run_times": ["search over shapes, conformers and spins, with the learned potential OrbMol-v2, 3 runs (3 to 23 atoms): 20 to 325 s each on 4 vCPUs (AMD EPYC).", "PBE0-D3(BJ) relaxations and vibrations, in the DFT code (23 atoms): 1,732 s on 16 vCPUs (AMD EPYC).", "single points in four functionals, with PBE0's charges and bond orders, in the DFT code, 2 runs (23 atoms): 455 to 853 s each on 16 vCPUs (AMD EPYC).", "PBE0-D3(BJ) relaxations and vibrations, in the DFT code (3 atoms): 970 s on 4 vCPUs (AMD EPYC).", "single points in four functionals, with PBE0's charges and bond orders, in the DFT code, 2 runs (3 atoms): 54 to 148 s each on 4 vCPUs (AMD EPYC).", "PBE0-D3(BJ) relaxations and vibrations, in the DFT code (20 atoms): 44 s on 8 vCPUs (AMD EPYC).", "single points in four functionals, with PBE0's charges and bond orders, in the DFT code (20 atoms): 51 s on 8 vCPUs (AMD EPYC).", "CCSD(T) in a triple-zeta basis, and MP2 in a quadruple-zeta one, in the DFT code (23 atoms): 138 s on one H200.", "CCSD(T) in a triple-zeta basis, and MP2 in a quadruple-zeta one, in the DFT code, 2 runs (3 atoms): 91 to 153 s each on 4 vCPUs (AMD EPYC, Intel Xeon).", "CCSD(T) in a triple-zeta basis, and MP2 in a quadruple-zeta one, in the DFT code (20 atoms): 336 s on 16 vCPUs (AMD EPYC).", "PBE0-D3(BJ) single points of the two unrelaxed fragments, in the DFT code (3 atoms): 15 s on 8 vCPUs (AMD EPYC)."]}